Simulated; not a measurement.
{"formula": "Sc9Sn3C2", "space_group": "P-3m1", "property": "magnetic ground state among collinear orders", "method": {"name": "r²SCAN", "program": "dft", "known_error": "On metals with no moment on V to Ni or in an f shell in our tests, it told rightly whether a magnet has a net moment or is an antiferromagnet in 4 of 7, gave moments to 7 of 18 that have no magnetic order, and made weak magnets' moments several times too large. Its competing phases and elements may have used any of our builds. Put on one zero, their energies agreed within 0.13 meV per atom in nine of ten, but about one magnetic run in fifty ended in another state."}, "notes": ["The moments are spins alone, and a site's is that within a sphere whose radius is about 0.4 of its atom's shortest bond.", "A label such as Sc1 counts that element's sites, in the structure's order.", "The values with spin–orbit coupling rest on a further run, with no atom moved and the spins started along c. All the others leave it out.", "The polarisation is averaged over about 0.1 eV."], "caution": "Some of these results are doubtful; see the notes after them.", "structure": {"cell": {"a": 6.399, "c": 7.847}, "sites": [["Sc", "3e", 0.5, 0, 0], ["Sc", "6i", 0.1683, 0.8317, 0.3311], ["Sn", "1a", 0, 0, 0], ["Sn", "2d", "1/3", "2/3", 0.6646], ["C", "2d", "1/3", "2/3", 0.1663]], "relaxed_in": "r²SCAN", "starting_structure": "a calculated one from the Alexandria database"}, "values": {"magnetic_order": "ferromagnetic", "kind_of_order_is_decided_in_this_method": true, "net_moment_μB_per_formula_unit": 3.33, "magnetisation_T": 0.14, "site_moments_μB": {"Sc1": 0.09, "Sc2": 0.21, "Sn1": -0.04, "Sn2": -0.04, "C": -0.06}, "spin_polarisation_at_fermi_level_percent": 36, "with_spin_orbit": {"sizes_of_spin_moments_μB": {"Sc": {"from": 0.09, "to": 0.21}}, "net_spin_moment_μB_per_formula_unit": 3.27}, "without_it_on_the_same_k_points": {"sizes_of_spin_moments_μB": {"Sc": {"from": 0.09, "to": 0.21}}, "net_spin_moment_μB_per_formula_unit": 3.26}, "list_of_orders": [{"order": "parallel spins", "energy_meV_per_magnetic_atom": 0}, {"order": "spins opposed in all of the Sc2–Sc2 pairs at 5.52 Å", "energy_meV_per_magnetic_atom": 5.1}, {"order": "no moments", "energy_meV_per_magnetic_atom": 16.6}]}, "ground_state": {"method": "r²SCAN", "program": "dft", "energy_above_hull_meV_per_atom": 25}, "notes_on_the_results": {"notes": ["By their coarse meshes of k-points, the list's energies can be several meV off.", "DFT often gives a metal weak moments that the real one lacks, so this one's may not be real.", "This is the lowest state found from ten collinear starts. The list's distances and energies, per magnetic atom, are from rougher runs with fewer k-points, on the structure relaxed from parallel spins. With the two compared states relaxed and with the full k-points, the best other state lies 5.8 meV per magnetic atom higher. The atoms that count as magnetic here are 2/3 of the Sc."]}}